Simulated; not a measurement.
{"formula": "CuSiO3·H2O", "space_group": "R-3", "property": "relaxed structure and ground state", "method": {"name": "SCAN", "program": "VASP 6.6.1", "in_general": "The crystal is relaxed with density functional theory in VASP, a plane-wave PAW code, using SCAN, a meta-GGA functional, with spin. DFT starts from a learned potential's guess (PET-MAD or PET-OMat) where that lies near the starting structure, and from the starting structure too where the guess goes far. A few collinear magnetic orders are tried wherever a moment survives, and the relaxation keeps the starting symmetry unless such an order lowers it. All this is at 0 K, for perfectly ordered crystals, without zero-point energy, spin–orbit coupling, a Hubbard U or long-range dispersion forces. VASP gives the energies, forces and stresses, and our own optimiser moves the atoms and the cell, with the stress corrected for the finite cutoff."}, "values": {"volume_Å3_per_atom": 9.83, "density_g_per_cm3": 3.33, "formation_energy_eV_per_atom": -1.725, "band_gap_eV": 1.97, "least_direct_gap_eV": 2.09, "magnetic_order": "ferrimagnetic", "net_spin_moment_μB_per_formula_unit": 0.33, "largest_atomic_spin_moment_μB": 0.73}, "structure": {"cell": {"a": 14.546, "c": 7.726}, "sites": [["Cu", "18f", 0.0019, 0.4061, 0.4343], ["H", "18f", 0.027, 0.152, 0.9566], ["H", "18f", 0.0622, 0.8864, 0.1914], ["Si", "18f", 0.0407, 0.8239, 0.5418], ["O", "18f", 0.0181, 0.7186, 0.4366], ["O", "18f", 0.0457, 0.8632, 0.0712], ["O", "18f", 0.0669, 0.5592, 0.383], ["O", "18f", 0.0723, 0.1805, 0.4158]], "relaxed_in": "SCAN", "starting_structure": "a measured one from the Crystallography Open Database", "before_relaxation": {"space_group": "R-3", "cell": {"a": 14.566, "c": 7.778}, "sites": [["Cu", "18f", 0.0039, 0.4065, 0.437], ["H", "18f", 0.04, 0.146, 0.941], ["H", "18f", 0.053, 0.891, 0.18], ["Si", "18f", 0.0418, 0.8244, 0.5413], ["O", "18f", 0.0188, 0.7193, 0.4359], ["O", "18f", 0.0398, 0.8578, 0.0785], ["O", "18f", 0.0656, 0.5588, 0.3806], ["O", "18f", 0.0715, 0.1809, 0.4173]]}}, "measured": ["Measured at an unlisted temperature: a = 14.566 Å and c = 7.778 Å (Ribbe et al., American Mineralogist 62, 807, 1977; COD 9000576). The relaxed volume is 0.9% smaller. In the measured cell, the relaxed fractional coordinates put every atom but H within 0.10 Å of its measured place, and every H within 0.28 Å. A measured place of H is often rough, above all where it was found with X-rays, which hardly see H and put it too near the atom that it is bonded to."], "notes_on_the_results": {"notes": ["Relaxed CuSiO₃·H₂O: space group R-3, 48 atoms in the primitive cell, 9.83 Å³ per atom, 3.33 g/cm³", "Neighbours: Cu has 5 O (4 at 1.94 to 1.98 and 1 at 2.45 Å) [1 more O at 2.76 Å]. H1 has 1 O at 0.99 Å, and faces 1 O at 1.68 Å (O–H···O 160°). H2 has 1 O at 0.98 Å, and faces 1 O at 1.85 Å (O–H···O 173°). Si has 4 O at 1.61 to 1.65 Å [SiO₄ tetrahedron, angles 106 to 113°]. O1 and O3 have 1 Si at 1.61 to 1.62 Å and 2 Cu at 1.94 to 1.98 Å. O2 has 2 H at 0.98 and 0.99 Å (110° apart) and 1 Cu at 2.45 Å. O4 has 2 Si at 1.64 and 1.65 Å (129° apart). The shortest Cu–Cu distance is 2.94 Å, Si–Si 2.97 Å and Cu–Si 3.09 Å.", "DFT ends in this structure both from the starting structure and from a learned potential's guess.", "Formation energy: −1.725 eV per atom, from fcc Cu (space group Fm-3m), H₂ molecules, Si (space group Fd-3m) and O₂ molecules.", "Magnetism: undecided, since a doubled cell would be over our limit of 80 atoms, and so no order that alternates from cell to cell was tried. The results here are for the lowest order that was found without doubling the cell, which is ferrimagnetic, with a net moment of 0.33 μB per formula unit (μ₀M = 0.049 T). There too, the lowest states are too close to rank with confidence. Spins are parallel out to 2.94 Å, and opposed in 2/3 of the Cu–Cu pairs at 3.15 Å. The moments within atomic spheres, whose radii are about 0.4 of each atom's shortest bond and so grow with it, are Cu 0.73 and −0.72; O1 0.11 and 0.00; O3 0.10 and −0.09 μB.", "This is the lowest state found from four collinear starts. On the structure relaxed from parallel spins, rougher runs with fewer k-points give the states these energies in meV per Cu, by the share of Cu–Cu pairs that are opposed: this order (none at 2.95 Å and 2/3 at 3.14 Å), −0.3; parallel, 0; all at 2.95 Å and none at 3.14 Å, +0.1; no moments, +496. With each relaxed and with the full k-points, this state lies 4.5 meV per Cu below parallel spins. In the rougher runs, an opposed order at +0.1 meV per Cu has a gap in SCAN that is 0.30 eV wider than parallel spins'. In the list, the state at +496 is a metal.", "Band gap (SCAN): 1.97 eV, from the top of the valence bands at a point near k = (0.78, −0.51, 0.27) in the majority spin to the bottom of the conduction bands at Γ in the other. The least direct gap within one spin is 2.09 eV, at Γ. Here k is in the reciprocal axes of the conventional cell."]}, "run_times": {"this_calculation": ["The learned potential PET-MAD, first guess at the structure, which DFT may not use (48 atoms): 19 s on 4 vCPUs (Intel Xeon).", "VASP, SCAN single point, 6 runs (48 atoms, 3×3×3 k-mesh, light settings): from 3.7 min to 18 min (spin-polarised) on 16 vCPUs (AMD EPYC), summing to 58 min.", "The learned potential PET-OMat, finite-difference Hessian to precondition DFT's relaxation, 6 runs (48 atoms): 14 to 40 s each on 4 vCPUs (AMD EPYC), summing to 2.4 min.", "VASP, SCAN relaxation, 5 runs (48 atoms, spin-polarised): from 39 min (54 k-points, 3 steps) to 77 min (3×3×3 k-mesh, 7 steps) on 32 vCPUs, summing to 4.6 h.", "VASP, SCAN relaxation (48 atoms, 2×2×2 k-mesh, spin-polarised, 13 steps): 1.7 h on 16 vCPUs (AMD EPYC).", "VASP, SCAN single point with band energies (48 atoms, 48 k-points, bands at 174 k-points, spin-polarised): 2.6 h on 32 vCPUs (AMD EPYC).", "Together these used 274 vCPU-hours."]}}